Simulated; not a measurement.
{"formula": "Na2ZnB6O11", "space_group": "C2/c", "property": "band gap", "method": {"name": "HSE06, without phonons or spin–orbit coupling, but for the values that name the coupling", "program": "dft"}, "notes": ["Coordinates of k are in the reciprocal axes of the conventional cell."], "values": {"band_gap_eV": 6.71, "gap_type": "indirect", "valence_top_at": "zone-boundary point k = (0.5, 0.5, −0.5)", "conduction_bottom_at": "Γ", "least_direct_gap_eV": 6.76, "least_direct_gap_at": "Γ", "band_gap_with_spin_orbit_eV": 6.7}, "structure": {"cell": {"a": 10.679, "b": 7.397, "c": 11.443, "beta": 111.96}, "sites": [["Na", "8f", 0.1441, 0.0874, 0.0352], ["Zn", "4e", 0, 0.3663, 0.25], ["B", "8f", 0.0931, 0.2981, 0.5118], ["B", "8f", 0.1188, 0.2937, 0.7361], ["B", "8f", 0.2356, 0.476, 0.1517], ["O", "4e", 0, 0.6274, 0.25], ["O", "8f", 0.022, 0.2351, 0.3962], ["O", "8f", 0.084, 0.2078, 0.6131], ["O", "8f", 0.1772, 0.4493, 0.5315], ["O", "8f", 0.1863, 0.1711, 0.8413], ["O", "8f", 0.2095, 0.453, 0.7496]], "relaxed_in": "r²SCAN", "starting_structure": "a calculated one from the Materials Project"}, "ground_state": {"method": "r²SCAN", "program": "dft", "energy_above_hull_meV_per_atom": 8, "band_gap_eV": 5.41, "magnetic_order": "none"}, "notes_on_the_results": {"notes": ["The gap with spin–orbit coupling is HSE06's, less the 0.01 eV that the coupling takes from the gap in r²SCAN on this structure.", "The remaining notes are on the crystal's structure and ground state.", "The crystal's relaxation began in space group Cc with 40 atoms in the primitive cell, and ended within 0.03 Å of the higher symmetry of space group C2/c."], "on_the_method": {"known_error": "In our tests on 19 crystals other than halides to which it gave over 6 eV, HSE06 missed the measured gap, mostly an edge of absorption, by 0.65 eV on average, and was usually too narrow."}}, "run_times": {"this_property": ["HSE06 single point with band energies (40 atoms, 15 k-points, bands at 6 k-points): 77 s on 16 vCPUs (AMD EPYC).", "r²SCAN+SOC single point with band energies (40 atoms, 30 k-points, with a search for the band edges over many further k-points): 65 s on 16 vCPUs (AMD EPYC).", "Together these used 38 vCPU-minutes.", "Of these, the runs added for a study of the band edges with spin–orbit coupling (methods run: r²SCAN+SOC) used 17 vCPU-minutes.", "A calculation may also rest on runs that weren't added for it."]}}